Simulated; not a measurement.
{"formula": "MgMnPt4Al2", "space_group": "R-3m", "property": "orbital make-up of the electronic states", "method": {"name": "r²SCAN, with Löwdin's projections of the states", "program": "our DFT code", "known_error": "In our tests on 61 crystals, our DFT code and VASP agreed within 0.05 eV on a centre and 1 point on a share nine times in ten, but another choice of orbitals often changes a share by 10 to 60% of itself, and typically moves a centre by 0.1 eV, or by 0.3 for an early metal's d and 0.7 for a metal's p."}, "notes": ["Our DFT code projects the states on free atoms' orbitals, made orthogonal by Löwdin's method, and our own script averages over energy, so counts and shares are approximate.", "A shell's centre is the mean energy of the middle 80% of its filled states, over all its element's atoms, and its marks are the means around their 10% and 90% points. Its count includes its share of the bonds, so a formally empty shell has one too.", "Energies are from the Fermi level, and states are counted down to −12 eV, or −17 for Al 3p. A shell may have gaps between its marks, so its centre is a mean and needn't be a level. Weight in a distant band can pull a mark far out, and the centre too.", "Densities of states are of both spins, and are converged to about 5%, except beside narrow peaks and in dips. Those at the Fermi level are averaged over about 0.1 eV, so beside a steep edge they take in its tail.", "The rest of the states lies in shells that aren't named, such as most elements' outer s, or in no orbital, as between the atoms. Most metals' empty p shells aren't projected on, so their neighbours' counts and shares take in part of that weight.", "These states are calculated without spin–orbit coupling, which would split Pt 5d.", "The remaining notes are on the crystal's structure and ground state.", "r²SCAN can give a metal moments that are too large, or that the real one lacks, and can choose the wrong order."], "values": {"filled_shells": {"Mn 3d": {"electrons_per_atom": 5.5, "centre_eV": -3.35, "lower_mark_eV": -5.6, "upper_mark_eV": -1.5}, "Pt 5d": {"electrons_per_atom": 9.2, "centre_eV": -3.96, "lower_mark_eV": -5.9, "upper_mark_eV": -1.9}, "Al 3p": {"electrons_per_atom": 2.5, "centre_eV": -4.56, "lower_mark_eV": -7.6, "upper_mark_eV": -0.9}}, "states_at_the_fermi_level_per_eV_per_atom": 0.4, "mean_states_per_eV_per_atom_in_ranges_from_the_fermi_level": {"−1.5 to 0 eV": 0.35, "−0.3 to 0 eV": 0.43, "0 to 0.3 eV": 0.37, "0 to 1.5 eV": 0.35}, "shares_at_the_fermi_level_percent": {"Pt 5d": 43, "Al 3p": 23, "Mn 3d": 9, "the rest": 24}, "states_at_the_fermi_level_per_eV_per_atom_of_its_element": {"Mn 3d": 0.29, "Pt 5d": 0.35, "Al 3p": 0.37}}, "structure": {"cell": {"a": 4.367, "c": 21.423}, "sites": [["Mg", "3a", 0, 0, 0], ["Mn", "3b", 0, 0, 0.5], ["Pt", "6c", 0, 0, 0.1258], ["Pt", "6c", 0, 0, 0.376], ["Al", "6c", 0, 0, 0.25]], "relaxed_in": "r²SCAN", "starting_structure": "a calculated one from the Alexandria database"}, "ground_state": {"method": "r²SCAN", "program": "our DFT code", "energy_above_hull_meV_per_atom": 66, "magnetic_order": "ferromagnetic"}, "notes_on_the_results": {"notes": ["Within 1.5 eV of the Fermi level the density of states, per eV and atom and averaged over about 0.1 eV, is highest (0.61) at −0.45 eV. Within 1.5 eV of the Fermi level it is lowest (0.16) at −0.90 eV."]}, "run_times": {"this_property": ["Our DFT code, r²SCAN single point with density of states (8 atoms, 10×10×10 k-mesh, 18×18×18 k-mesh for the density of states, spin-polarised): 65 s on 16 vCPUs (AMD EPYC)."]}}